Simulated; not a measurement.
{"formula": "BaSrCdAs2", "space_group": "Cmc2_1", "property": "Bader charges", "method": {"name": "r²SCAN+rVV10, with Bader's analysis of the density", "program": "our DFT code", "known_error": "In our tests on over 100 crystals, our DFT code's and VASP's mean charges of an element differed by 0.01 e in the median, and by about 0.3 e at most, in perchlorates, where our DFT code's match a calculation with all the electrons."}, "notes": ["Sites are numbered by element in the order of the structure's list, and are given only where an element's atoms differ by 0.05 e or more.", "A Bader charge is not an oxidation state: in a salt it's usually smaller, and in an alloy it also counts how the atoms share the space.", "Our own script averages the atoms' charges, and gives any maximum of the density on a bond between two like atoms of a non-metal or metalloid to those atoms."], "caution": "The crystal's structure or ground state is in some doubt; see the notes after the results.", "structure": {"cell": {"a": 4.53, "b": 17.587, "c": 7.545}, "sites": [["Ba", "4a", 0, 0.2022, 0], ["Sr", "4a", 0, 0.0304, 0.3249], ["Cd", "4a", 0, 0.4063, 0.1664], ["As", "4a", 0, 0.1684, 0.5716], ["As", "4a", 0, 0.441, 0.5331]], "relaxed_in": "r²SCAN+rVV10", "starting_structure": "a calculated one, made by putting other elements into a structure from the Materials Project or the Crystallography Open Database and relaxing it with the learned potential PET-OMat"}, "values": {"mean_charges_e": {"Ba": 1.33, "Sr": 1.39, "Cd": 0.27, "As": -1.49}, "charges_of_unlike_sites_e": {"As1": -1.43, "As2": -1.56}, "mean_basin_volumes_Å3": {"Ba": 30.1, "Sr": 19.6, "Cd": 23.4, "As": 38.6}}, "ground_state": {"method": "r²SCAN+rVV10", "program": "our DFT code", "energy_above_hull_meV_per_atom": 0, "magnetic_order": "none"}, "notes_on_the_results": {"notes": ["The remaining notes are on the crystal's structure and ground state.", "At its size, the gap in r²SCAN+rVV10 is typically 20 to 40% too narrow, by our tests, and can be under half the real one."]}, "run_times": {"this_property": ["Our DFT code, r²SCAN+rVV10 single point with Bader charges (10 atoms, 160 k-points): 39 s on 4 vCPUs (AMD EPYC)."]}}